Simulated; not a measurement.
{"material": "amorphous SiO₂/largely crystalline HfO₂ with an oxide layer of Pr, at 10.9×10¹⁴ cations/cm²", "family": "thinner and thicker dipole layers between amorphous silica and largely crystalline hafnia", "design": {"dopant": "Pr", "codopant": null, "share": 50, "cations": 12}, "added_cations_1e14_per_cm2": {"Pr": 10.88}, "method": "Learned potentials made this structure. NEP89 quenched the two films, and PET-MAD relaxed them, and then, with every mass set to 25 u, melted the middle of the stack at 5000 K, held it at 3200 K for 4.5 ps, cooled it to 1400 K in 9 ps and then to 100 K, and relaxed it. r²SCAN in our DFT code at 500 eV (PAW, Γ point, dipole correction) then relaxed it for up to 12 steps, towards 0.12 eV/Å. Atoms tagged 0 stayed where the potentials put them, and those tagged 2 moved as one body. The undoped stacks' and crystalline oxides' values were calculated beforehand in our DFT code, with the same PAW files. A threshold shift is the vacuum step of a blank, which is the same stack with a layer of HfO₂, less this stack's. The learned potential is poor for open 4f shells, so it melted La in place of Pr, and only the DFT relaxation tells the two apart. There Pr is trivalent, with its 4f electrons held in the core, so their levels are left out of the gap. The blank's layer has as many cations as this one. What HSE06 adds to the blank is taken from a blank with eight. No cell was tested for whether bonds still join the silica to the hafnia.", "check_against_measurements": "At this dose the method failed its check. With La, Al and Y, mean shifts from the blank were 0.37 V off, where predicting no shift gives 0.29, though the three came out in the measured order. From the stack with no layer, which wasn't the check's zero, they were 0.20 V off. The measured values were interpolated or scaled from other doses, and the other elements and quantities are unchecked at this one. No measured shift was compared for Pr.", "limits": "There is no silicon channel, gate metal or fixed charge, and the layer was put at the interface by hand. The potentials have no explicit long-range electrostatics. PET-MAD's energies favour large dipoles more than r²SCAN's do, so it probably exaggerates differences between layers. The slab's free faces can set its gap. The melt's height is fixed by an assumed volume for each oxide, which the added thickness mostly repeats.", "note": "This is one small glass. Its step scatters from glass to glass by 0.6 to 1.2 V, depending on the layer, so only the mean of many is a prediction. A state's shares are as our DFT code divides it among the atoms, and another division would give other shares.", "caution": "Some of these results are doubtful; see the notes after them.", "zero_of_the_shifts": "The blank only adds HfO₂ to HfO₂, which should shift nothing, yet its vacuum step lies 0.41 ± 0.05 V from that of the stack with no layer, for an unknown cause. So the zero of these shifts is unsure by about that much, and those from the blank were mostly more negative than the measured ones.", "threshold_shift_of_all_cells_V": {"mean": -0.858, "standard_error": 0.08, "cells": 127, "mean_from_the_stack_with_no_layer": -0.445}, "r2SCAN": {"vacuum_step_hafnia_less_silica_eV": -0.216, "slab_gap_eV": 3.703, "highest_filled_state_shares": {"Si": 0.0, "O": 0.95, "Hf": 0.04, "Pr": 0.0}, "lowest_empty_state_shares": {"Si": 0.1, "O": 0.62, "Hf": 0.0, "Pr": 0.28}, "threshold_shift_V": -1.133, "largest_force_left_eV_per_angstrom": 0.169, "dopants": {"Pr": {"effective_coordination_number": 5.43, "oxygen_bond_angstrom": 2.416, "share_of_its_oxygens_on_Si": 0.67, "share_of_its_oxygens_on_Hf": 0.31}}, "Si_O_Si_bridges": 36, "oxygens_on_one_Si": 24, "O_O_bonds": 0}, "structure_from_the_learned_potentials": {"cell_angstrom": [10.5, 10.5, 31.0], "elements": "Si O Si Si Si O O O O Si O O Si O O O O O Si O O Si O O Si Si O Si O Si O O O O Si O O Si O Si O O O Si Si O Si Si Si O Si O O O Si O O O O O O O O Si O O O O O Si O O O Hf Hf Hf Hf Hf Hf O Hf O Hf O O O O O Hf Hf O O O O Hf O O O Hf O O O O O Hf O O O O Hf Hf Hf Hf O O O O O O O O Hf O Hf O O O Hf O O O O Hf O O O O Hf O Hf O O Hf O O O O Pr Pr O Pr O O Pr Pr O O Pr Pr Pr O O O O O Pr O O Pr Pr O O O Pr", "tags": "111101100011101111100011001001100010010001111001001111000110010000110111121221211111212122211222211112121211212212112211112112211122112222221222111111111111111111111111111111", "positions_angstrom": [[0.301, 7.909, 11.488], [10.443, 9.642, 15.97], [5.327, 7.661, 16.612], [2.023, 6.835, 9.35], [8.864, 7.868, 6.42], [0.93, 1.247, 14.004], [0.85, 5.638, 9.428], [5.533, 2.681, 6.758], [7.373, 4.471, 6.118], [2.384, 2.802, 8.973], [6.256, 4.446, 15.63], [9.325, 3.861, 10.25], [5.773, 4.332, 11.609], [10.433, 10.126, 8.648], [3.55, 1.893, 9.817], [8.577, 1.451, 9.723], [9.77, 8.268, 10.286], [5.757, 0.384, 10.53], [8.41, 7.734, 9.539], [9.747, 3.645, 5.469], [7.304, 3.575, 8.562], [9.928, 2.061, 5.849], [6.37, 5.32, 12.733], [1.417, 6.265, 18.167], [4.35, 5.27, 8.878], [6.373, 3.944, 7.268], [3.395, 9.812, 10.185], [0.784, 9.171, 7.636], [3.167, 4.187, 8.758], [0.84, 5.87, 13.493], [10.414, 6.51, 12.262], [6.188, 0.344, 5.739], [8.029, 0.079, 7.584], [1.421, 7.861, 8.322], [2.349, 0.564, 14.484], [2.064, 2.247, 7.51], [4.922, 0.519, 8.091], [6.292, 0.091, 16.478], [10.311, 8.581, 6.499], [8.949, 4.845, 6.25], [3.718, 6.763, 8.957], [1.329, 4.339, 13.237], [7.594, 10.467, 12.283], [9.77, 5.141, 9.344], [4.351, 0.44, 9.614], [1.906, 10.106, 6.953], [2.13, 1.106, 6.376], [8.004, 2.978, 9.906], [5.07, 1.144, 6.591], [5.334, 5.141, 7.609], [6.594, 9.62, 11.319], [5.455, 9.029, 12.296], [6.9, 3.15, 11.147], [8.589, 6.162, 9.846], [7.746, 10.481, 5.978], [3.649, 1.097, 5.793], [9.071, 6.394, 5.745], [5.194, 5.023, 10.257], [4.561, 3.513, 12.393], [9.815, 1.931, 7.478], [0.899, 1.515, 5.378], [0.646, 9.12, 12.445], [9.45, 4.824, 7.807], [9.256, 0.728, 8.417], [8.181, 7.773, 7.905], [7.981, 8.925, 5.539], [1.826, 7.477, 10.834], [2.539, 9.478, 14.688], [8.751, 1.072, 5.261], [10.272, 5.911, 18.29], [7.2, 8.543, 10.252], [1.179, 2.831, 9.985], [3.847, 8.911, 19.77], [7.116, 9.09, 25.31], [5.473, 7.523, 20.239], [8.866, 6.506, 24.211], [5.364, 1.254, 24.208], [3.563, 4.966, 21.592], [5.364, 6.503, 24.212], [3.569, 6.356, 20.006], [7.119, 4.814, 21.601], [7.058, 0.958, 20.22], [8.861, 2.167, 20.365], [1.788, 6.157, 21.973], [1.863, 10.385, 25.679], [8.8, 3.692, 21.825], [0.119, 5.097, 23.731], [8.875, 6.225, 22.09], [0.115, 9.092, 25.31], [1.864, 6.504, 24.215], [0.112, 10.346, 23.726], [1.9, 0.931, 22.046], [2.013, 8.93, 21.561], [3.613, 10.342, 23.724], [0.115, 3.84, 25.312], [7.116, 2.367, 23.92], [1.862, 2.691, 25.736], [5.31, 6.269, 21.983], [8.784, 7.405, 20.406], [0.201, 0.691, 20.105], [0.11, 3.273, 20.17], [8.866, 7.941, 25.737], [10.126, 5.78, 19.935], [5.364, 10.382, 25.681], [7.16, 10.05, 21.621], [0.116, 7.623, 23.92], [1.793, 8.975, 18.084], [9.039, 1.736, 18.378], [8.863, 10.383, 25.685], [3.692, 10.112, 21.591], [8.866, 1.255, 24.21], [3.615, 9.09, 25.309], [0.178, 9.947, 21.665], [1.865, 7.944, 25.739], [0.06, 8.484, 20.099], [8.863, 8.908, 21.86], [7.117, 10.34, 23.725], [3.614, 7.616, 23.923], [3.706, 1.044, 20.094], [9.369, 7.263, 18.087], [7.102, 6.171, 20.125], [5.423, 2.286, 20.49], [0.114, 2.374, 23.917], [1.798, 2.181, 20.31], [5.709, 1.225, 17.508], [7.116, 7.617, 23.921], [8.862, 5.132, 25.682], [2.046, 7.859, 19.773], [8.921, 0.935, 22.046], [7.213, 8.704, 19.941], [5.365, 2.69, 25.734], [3.611, 5.09, 23.729], [0.149, 4.749, 21.64], [5.38, 3.711, 21.883], [7.112, 5.091, 23.726], [3.614, 2.367, 23.921], [5.363, 5.132, 25.684], [3.614, 3.839, 25.312], [8.866, 2.691, 25.738], [1.862, 1.256, 24.207], [1.975, 3.66, 21.748], [5.365, 7.942, 25.735], [7.115, 3.838, 25.31], [1.865, 5.134, 25.691], [10.402, 6.062, 14.809], [5.336, 1.002, 22.099], [3.327, 0.839, 13.135], [5.673, 1.347, 12.94], [9.682, 9.876, 18.114], [2.791, 1.376, 15.789], [9.147, 0.223, 14.478], [3.919, 6.989, 16.079], [1.903, 2.116, 18.262], [3.156, 8.865, 12.351], [7.623, 2.902, 17.129], [2.786, 4.367, 16.017], [5.221, 9.325, 16.677], [4.11, 5.147, 14.411], [1.872, 2.488, 12.066], [7.771, 5.759, 14.655], [5.396, 7.057, 18.125], [6.282, 0.737, 14.979], [3.82, 3.641, 19.857], [6.508, 7.311, 15.568], [9.816, 4.634, 17.414], [1.403, 7.82, 15.923], [2.24, 6.726, 13.705], [9.123, 2.31, 15.473], [3.368, 0.266, 17.826], [3.709, 5.114, 17.972], [7.082, 3.422, 19.863], [5.405, 8.951, 21.768], [7.83, 10.188, 16.67], [0.844, 2.974, 16.316]]}, "structure_after_r2SCAN": {"cell_angstrom": [10.5, 10.5, 31.0], "elements": "Si O Si Si Si O O O O Si O O Si O O O O O Si O O Si O O Si Si O Si O Si O O O O Si O O Si O Si O O O Si Si O Si Si Si O Si O O O Si O O O O O O O O Si O O O O O Si O O O Hf Hf Hf Hf Hf Hf O Hf O Hf O O O O O Hf Hf O O O O Hf O O O Hf O O O O O Hf O O O O Hf Hf Hf Hf O O O O O O O O Hf O Hf O O O Hf O O O O Hf O O O O Hf O Hf O O Hf O O O O Pr Pr O Pr O O Pr Pr O O Pr Pr Pr O O O O O Pr O O Pr Pr O O O Pr", "tags": "111101100011101111100011001001100010010001111001001111000110010000110111121221211111212122211222211112121211212212112211112112211122112222221222111111111111111111111111111111", "positions_angstrom": [[0.31, 7.955, 11.464], [10.831, 9.658, 15.675], [5.809, 7.785, 16.126], [2.035, 6.851, 9.348], [8.864, 7.868, 6.42], [1.347, 1.328, 13.906], [0.872, 5.645, 9.417], [5.533, 2.681, 6.758], [7.373, 4.471, 6.118], [2.384, 2.802, 8.973], [6.526, 4.605, 15.819], [9.342, 3.858, 10.232], [5.844, 4.304, 11.558], [10.433, 10.126, 8.648], [3.584, 1.913, 9.804], [8.578, 1.44, 9.716], [9.775, 8.286, 10.263], [5.752, 0.355, 10.548], [8.424, 7.728, 9.531], [9.747, 3.645, 5.469], [7.304, 3.575, 8.562], [9.928, 2.061, 5.849], [6.461, 5.242, 12.706], [1.837, 6.246, 17.717], [4.35, 5.27, 8.878], [6.373, 3.944, 7.268], [3.382, 9.8, 10.067], [0.784, 9.171, 7.636], [3.167, 4.187, 8.758], [1.002, 5.931, 13.335], [10.474, 6.496, 12.152], [6.188, 0.344, 5.739], [8.029, 0.079, 7.584], [1.421, 7.861, 8.322], [2.777, 0.602, 14.285], [2.064, 2.247, 7.51], [4.922, 0.519, 8.091], [6.745, 0.21, 16.259], [10.311, 8.581, 6.499], [8.949, 4.845, 6.25], [3.718, 6.763, 8.957], [1.654, 4.467, 13.082], [7.657, 10.424, 12.228], [9.795, 5.145, 9.344], [4.365, 0.444, 9.612], [1.906, 10.106, 6.953], [2.13, 1.106, 6.376], [8.036, 2.97, 9.878], [5.07, 1.144, 6.591], [5.334, 5.141, 7.609], [6.622, 9.579, 11.303], [5.527, 8.905, 12.257], [6.939, 3.104, 11.123], [8.608, 6.159, 9.849], [7.746, 10.481, 5.978], [3.649, 1.097, 5.793], [9.071, 6.394, 5.745], [5.219, 5.032, 10.248], [4.621, 3.482, 12.313], [9.815, 1.931, 7.478], [0.899, 1.515, 5.378], [0.585, 9.149, 12.462], [9.45, 4.824, 7.807], [9.256, 0.728, 8.417], [8.181, 7.773, 7.905], [7.981, 8.925, 5.539], [1.833, 7.544, 10.803], [2.885, 9.523, 14.531], [8.751, 1.072, 5.261], [10.73, 5.84, 17.846], [7.201, 8.53, 10.2], [1.206, 2.82, 10.008], [4.383, 8.813, 19.302], [7.666, 8.9, 24.818], [6.014, 7.428, 19.756], [9.416, 6.316, 23.719], [5.913, 1.064, 23.717], [4.176, 4.797, 21.027], [5.914, 6.313, 23.72], [4.171, 6.232, 19.468], [7.662, 4.655, 21.106], [7.675, 0.811, 19.719], [9.416, 2.042, 19.922], [2.343, 5.998, 21.422], [2.412, 10.195, 25.188], [9.348, 3.541, 21.36], [0.669, 4.907, 23.24], [9.409, 6.058, 21.615], [0.665, 8.902, 24.819], [2.414, 6.314, 23.724], [0.661, 10.156, 23.235], [2.412, 0.74, 21.583], [2.567, 8.767, 21.1], [4.162, 10.152, 23.233], [0.665, 3.65, 24.821], [7.666, 2.177, 23.429], [2.412, 2.501, 25.244], [5.859, 6.098, 21.495], [9.298, 7.269, 19.969], [0.656, 0.532, 19.694], [0.656, 3.148, 19.715], [9.416, 7.751, 25.246], [10.586, 5.629, 19.47], [5.914, 10.192, 25.19], [7.704, 9.921, 21.147], [0.666, 7.433, 23.429], [2.26, 8.939, 17.734], [9.681, 1.69, 17.901], [9.412, 10.193, 25.194], [4.244, 9.966, 21.112], [9.416, 1.065, 23.719], [4.165, 8.9, 24.817], [0.708, 9.74, 21.219], [2.414, 7.754, 25.248], [0.586, 8.302, 19.68], [9.382, 8.742, 21.434], [7.666, 10.15, 23.233], [4.164, 7.426, 23.432], [4.196, 0.955, 19.654], [9.828, 7.191, 17.641], [7.611, 6.047, 19.638], [5.998, 2.114, 19.906], [0.664, 2.184, 23.426], [2.26, 1.959, 19.88], [6.181, 1.226, 17.415], [7.665, 7.427, 23.43], [9.411, 4.942, 25.191], [2.592, 7.696, 19.33], [9.449, 0.774, 21.593], [7.781, 8.606, 19.467], [5.914, 2.5, 25.243], [4.161, 4.9, 23.237], [0.718, 4.617, 21.146], [5.952, 3.517, 21.355], [7.662, 4.901, 23.235], [4.164, 2.177, 23.43], [5.912, 4.942, 25.193], [4.163, 3.649, 24.821], [9.416, 2.501, 25.246], [2.412, 1.066, 23.715], [2.597, 3.501, 21.184], [5.915, 7.752, 25.244], [7.665, 3.648, 24.819], [2.414, 4.944, 25.2], [10.619, 6.118, 14.669], [5.908, 0.831, 21.569], [3.594, 0.768, 12.817], [5.861, 1.38, 12.912], [10.089, 9.799, 17.799], [3.488, 1.46, 15.418], [9.505, 0.266, 14.225], [4.403, 7.111, 15.6], [2.304, 1.852, 17.863], [3.252, 8.884, 12.226], [8.109, 2.878, 16.81], [3.149, 4.394, 15.772], [5.658, 9.455, 16.208], [4.154, 5.309, 14.069], [2.212, 2.558, 11.999], [8.085, 5.715, 14.534], [5.967, 7.161, 17.617], [6.798, 1.118, 14.897], [4.579, 3.577, 19.24], [7.028, 7.514, 15.109], [10.21, 4.558, 17.007], [1.72, 7.821, 15.722], [2.378, 6.854, 13.474], [9.524, 2.438, 15.039], [3.829, 0.16, 17.442], [4.677, 5.011, 17.414], [7.682, 3.296, 19.349], [5.952, 8.79, 21.298], [8.252, 10.205, 16.352], [1.235, 2.916, 16.108]]}, "notes_on_the_results": {"known_limit": "Where our DFT code holds a lanthanide's 4f shell in the core, it uses pslibrary's PAW files with an added f projector. That projector was set by agreement with VASP, so a repeat in VASP isn't wholly independent. "}, "run_times": ["melt and quench of 2 cells with the learned potential PET-MAD, 64 runs (174 atoms): 2,315 to 6,805 s each on 4 vCPUs (AMD EPYC, Intel Xeon).", "r²SCAN relaxation in our DFT code, 128 runs (174 atoms): 188 to 1,014 s each on 16 vCPUs (AMD EPYC, Intel Xeon).", "HSE06 single point in our DFT code, 4 runs (174 atoms): 614 to 946 s each on 16 vCPUs (AMD EPYC, Intel Xeon)."]}